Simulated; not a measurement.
{"formula": "Sr3NiRu2O9", "space_group": "P-3m1", "property": "relaxed structure and formation energy", "method": {"name": "r²SCAN+U (U = 2.4 eV on Ni)", "program": "dft", "known_error": "On oxides and halides with a U in our tests, it missed measured formation enthalpies by 0.03 eV per atom and volumes by 1% on average. Its competing phases and elements may have used any of our builds. Put on one zero, their energies agreed within 0.13 meV per atom in nine of ten, but about one magnetic run in fifty ended in another state."}, "notes": ["A learned potential took the relaxation's first steps, and DFT finished it. No distortion of lower symmetry was looked for, except any that an order of spins or orbitals brings, so the crystal may be unstable against one.", "The hull is built from a list of measured and predicted phases of these elements, in the same method. Most of those were relaxed by a learned potential and then loosely by DFT, which in a few left the potential's cell as it was.", "The energies of the metals with a U, and of O₂, F₂ and Cl₂, each have a shift that is fitted to measured formation enthalpies.", "A label such as Sr1 counts that element's sites, in the structure's order.", "The formation energy is relative to fcc Sr (ferromagnetic in r²SCAN, unlike the real metal; the moments lower that metal by about 8 meV per Sr atom), Ni's fitted energy, hcp Ru and O₂'s fitted energy.", "Our list of phases has no other structure of this formula, so none was compared.", "Its gap is called direct or indirect in the zone of the magnetic cell, which is twice as large as the crystal's primitive cell and folds its bands.", "The calculation leaves out spin–orbit coupling, which is strong on Ru, and can change or remove the moments, and with them the order and any gap.", "r²SCAN+U can choose the wrong magnetic order, or give one to a crystal that really has none."], "caution": "Some of these results are doubtful; see the notes after them.", "structure": {"cell": {"a": 5.55, "c": 6.813}, "sites": [["Sr", "1a", 0, 0, 0], ["Sr", "2d", "1/3", "2/3", 0.3403], ["Ni", "1b", 0, 0, 0.5], ["Ru", "2d", "1/3", "2/3", 0.8294], ["O", "3e", 0.5, 0, 0], ["O", "6i", 0.1706, 0.8294, 0.6723]], "relaxed_in": "r²SCAN+U (U = 2.4 eV on Ni)", "before_relaxation": {"source": "a calculated one from the Alexandria database", "space_group": "P-3m1", "cell": {"a": 5.626, "c": 6.901}, "sites": [["Sr", "1a", 0, 0, 0], ["Sr", "2d", "1/3", "2/3", 0.3362], ["Ni", "1b", 0, 0, 0.5], ["Ru", "2d", "1/3", "2/3", 0.826], ["O", "3e", 0.5, 0, 0], ["O", "6i", 0.1697, 0.8303, 0.6715]]}}, "values": {"formation_energy_eV_per_atom": -2.164, "energy_above_hull_meV_per_atom": 0, "band_gap_eV": 1.2, "gap_is_direct": true, "least_direct_gap_eV": 1.2, "density_g_per_cm3": 6.1, "volume_Å3_per_atom": 12.12, "magnetic_order": "antiferromagnetic", "kind_of_order_is_decided_in_this_method": true, "net_moment_μB_per_formula_unit": 0.0, "dimensions_of_bonding": 3, "is_polar": false, "nearest_neighbours_Å": {"Ru–O": 1.9, "Ni–O": 2.02, "Sr–O": 2.75}, "neighbours": {"Sr1": "12 O (6 at 2.77 and 6 at 2.78 Å) [SrO₁₂ cuboctahedron]", "Sr2": "12 O (3 at 2.75, 6 at 2.78 and 3 at 2.82 Å) [SrO₁₂ cuboctahedron]", "Ni": "6 O at 2.02 Å [NiO₆ octahedron]", "Ru": "6 O (3 at 1.90 and 3 at 1.98 Å) [RuO₆ octahedron]", "O1": "2 Ru at 1.98 Å (180° apart) and 4 Sr (2 at 2.78 and 2 at 2.82 Å)", "O2": "1 Ru at 1.90 Å, 1 Ni at 2.02 Å (Ru–O–Ni 179°) and 4 Sr (1 at 2.75, 1 at 2.77 and 2 at 2.78 Å)"}, "shortest_distances_of_other_pairs_Å": {"Sr–Ru": 3.33, "Sr–Ni": 3.38, "Sr–Sr": 3.87, "Ni–Ru": 3.91, "Ru–Ru": 3.96}, "lowest_mixture_of_other_formulas": [{"formula": "Sr5Ru4O15", "space_group": "P-3c1", "share_of_atoms": 0.533, "formation_energy_eV_per_atom": -2.177, "structure_is_by_analogy": true}, {"formula": "Sr4Ru2O9", "space_group": "P321", "share_of_atoms": 0.333, "formation_energy_eV_per_atom": -2.408, "structure_is_from": "the Materials Project"}, {"formula": "NiO", "space_group": "Fm-3m", "share_of_atoms": 0.133, "formation_energy_eV_per_atom": -1.234, "structure_is_from": "the Materials Project"}], "energy_above_that_mixture_meV_per_atom": -36}, "notes_on_the_results": {"notes": ["Through its 12 O, Sr1 shares faces with 6 Sr, 2 Ni and 6 Ru, and corners with 12 Sr. Through its 12 O, Sr2 shares faces with 6 Sr, 3 Ni and 5 Ru, and corners with 12 Sr. Through its 6 O, Ni shares faces with 8 Sr, and corners with 6 Ru. Through its 6 O, Ru shares faces with 8 Sr, and corners with 3 Ni and 3 Ru (Ru–O–Ru 180°).", "The relaxed crystal is itself among the listed phases, one from Alexandria.", "Occupations of the d shells' natural orbitals, out of 1 for each spin, with U = 2.4 eV on Ni: Ni, majority 1.00 × 3, 0.98 × 2 and minority 0.98 × 3, 0.15 × 2.", "The crystal has moments on Ru, which has no U, and in our tests on such compounds the gap in r²SCAN+U was typically a third of HSE06's."]}, "run_times": {"relaxation_and_ground_state": ["The learned potential PET-OMat, first guess at the structure, which DFT may not use (15 atoms): 11 s on 4 vCPUs (AMD EPYC).", "r²SCAN+U single point, 6 runs (15 atoms): from 11 s (135 k-points, light settings) to 22 s (135 k-points, spin-polarised, light settings) on 4 vCPUs (AMD EPYC), summing to 1.7 min.", "r²SCAN+U single point, 9 runs (spin-polarised): from 10 s (30 atoms, 72 k-points, light settings) to 17 s (30 atoms, 144 k-points) on 16 vCPUs (AMD EPYC), summing to 2.0 min.", "r²SCAN+U relaxation, 3 runs (spin-polarised): from 10 s (15 atoms, 135 k-points, 5 steps) to 21 s (30 atoms, 36 k-points, 6 steps) on 16 vCPUs (AMD EPYC), summing to 43 s.", "r²SCAN+U single point with band energies, 2 runs (30 atoms, 144 k-points, bands at 34 k-points, spin-polarised): 25 to 30 s each on 16 vCPUs (AMD EPYC).", "Together these used 65 vCPU-minutes."]}}